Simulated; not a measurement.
{"formula": "Ag2V3SeS6", "space_group": "Amm2", "property": "band gap", "method": {"name": "HSE06, without phonons or spin–orbit coupling", "program": "dft", "known_error": "In our tests on 44 magnetic insulators of 3d metals, HSE06 missed the measured gap, mostly an edge of absorption, by 0.7 eV on average, and was usually too wide."}, "notes": ["Whether the gap is direct is judged in the zone of the magnetic cell, which is twice as large as the crystal's primitive cell and folds its bands.", "HSE06 can open a false gap in a magnetic chalcogenide, pnictide or intermetallic compound of V, Cr, Fe, Co or Ni that is really a metal, or make a real gap far too wide: in one of our tests three times the measured one."], "caution": "The crystal's structure or ground state is in some doubt; see the notes after the results.", "structure": {"cell": {"a": 7.806, "b": 9.693, "c": 5.603}, "sites": [["Ag", "4d", 0, 0.164, 0], ["V", "2b", 0.5, 0, 0.103], ["V", "4e", 0.5, 0.1714, 0.6058], ["Se", "2a", 0, 0, 0.4332], ["S", "4c", 0.3205, 0, 0.4378], ["S", "8f", 0.3137, 0.166, 0.9388]], "relaxed_in": "r²SCAN", "starting_structure": "a calculated one, made by putting other elements into a structure from the Materials Project or the Crystallography Open Database and relaxing it with the learned potential PET-OMat"}, "values": {"band_gap_eV": 0.86, "gap_type": "indirect", "least_direct_gap_eV": 0.93}, "ground_state": {"method": "r²SCAN", "program": "dft", "energy_above_hull_meV_per_atom": 4, "band_gap_eV": 0.0, "magnetic_order": "antiferromagnetic"}, "notes_on_the_results": {"notes": ["The structure was relaxed as a metal's, since r²SCAN leaves it no gap.", "The remaining notes are on the crystal's structure and ground state.", "The crystal's relaxation began in space group P-62m with 12 atoms in the primitive cell, and didn't keep that symmetry.", "DFT often gives a metal weak moments that the real one lacks, so this one's may not be real.", "Against the structure on which the magnetic orders were first compared, the lowest one's relaxation strains the crystal by up to 1.5% and shifts atoms by up to 0.29 Å.", "The ground state's bands, in r²SCAN, touch or overlap only slightly, and that functional can close a real gap."]}, "run_times": {"this_property": ["HSE06 single point with band energies, 3 runs (24 atoms, 54 k-points, spin-polarised): from 2.5 min (bands at 5 k-points) to 3.2 min (bands at 11 k-points) on 32 vCPUs (AMD EPYC), summing to 8.3 min.", "PBEsol+U single point, 3 runs (24 atoms, 8 k-points, spin-polarised): 11 to 19 s each on 4 vCPUs (AMD EPYC), summing to 46 s.", "PBEsol+U search for the lowest filling of the orbitals (24 atoms, 8 k-points, spin-polarised, light settings): 2.9 min on 4 vCPUs (AMD EPYC).", "PBEsol+U single point (24 atoms, 8 k-points, spin-polarised): 43 s on 4 vCPUs (AMD EPYC).", "Together these used 4.7 vCPU-hours."]}}